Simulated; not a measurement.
{"formula": "Co2CrAl", "space_group": "Fm-3m", "property": "magnetic moments under pressure", "method": {"name": "r²SCAN, from cells of slightly less and more volume with the shape and atoms relaxed, at 0 K", "program": "dft", "known_error": "In our tests of r²SCAN on three strongly magnetic metals, the net moment's fall with pressure was within 12% of the measured one in two of them, but three times too small in YFe₂, and in 29 crystals whose d ln m/d ln V was 1 or more, another meta-GGA found no magnetic order in half, and typically differed by a factor of two in the rest."}, "notes": ["Those differ slightly, which adds to the error of any difference between the runs, and can by itself fail a check.", "The remaining notes are on the crystal's structure and ground state.", "r²SCAN puts the magnetic metals Cr, Fe and Co too low in energy beside many of their compounds, so one that has been made can seem unstable, most of all where that element is among its competing phases.", "r²SCAN can give a metal moments that are too large, or that the real one lacks, and can choose the wrong order."], "values": {"log_moment_slope_with_log_volume": 0.43, "hydrostatic_bulk_modulus_GPa": 215}, "structure": {"cell": {"a": 5.665}, "sites": [["Co", "8c", 0.25, 0.25, 0.25], ["Cr", "4a", 0, 0, 0], ["Al", "4b", 0.5, 0.5, 0.5]], "relaxed_in": "r²SCAN", "starting_structure": "a calculated one from the Materials Project"}, "ground_state": {"method": "r²SCAN", "program": "dft", "energy_above_hull_meV_per_atom": 74, "magnetic_order": "ferromagnetic"}, "notes_on_the_results": {"notes": ["With 2% less and more volume (steps of 0.02 in ln V), and the shape and atoms relaxed, in the same magnetic order, the pressure changes by +4.48 and −4.10 GPa, which is a bulk modulus of 215 GPa.", "The integral of the spin density's size, which is 0.96 μB per atom, changes by −0.85% when squeezed and by +0.88% when stretched, so d ln m/d ln V is 0.43. The net moment changes by −0.001 and +0.003 μB per formula unit."]}, "run_times": {"this_property": ["r²SCAN relaxation in a fixed cell, 2 runs (4 atoms, 17×17×17 k-mesh, spin-polarised, 1 step): 5 to 7 s each on 16 vCPUs (AMD EPYC).", "r²SCAN relaxation in a fixed cell (4 atoms, 17×17×17 k-mesh, spin-polarised, 1 step): 10 s on 16 vCPUs (AMD EPYC).", "Together these used 5.9 vCPU-minutes."]}}